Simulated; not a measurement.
{"formula": "CdSb2Se4", "space_group": "C2/m", "property": "Mössbauer parameters", "of": {"nucleus": "121Sb"}, "method": {"name": "r²SCAN+rVV10", "program": "dft", "known_error": "In our tests its isomer shifts missed 16 measured ones by 0.5 mm/s on average, and its quadrupole couplings missed 83 measured ones of various elements, three of them Sb's, by 10% in the median."}, "notes": ["The parameters are for atoms at rest. Velocities are for the γ ray of 37.13 keV. The coupling is eQVzz, for the ground level's tabulated quadrupole moment Q of −543 mb (Stone, IAEA, INDC(NDS)-0833, 2021).", "The isomer shift is against InSb, from the density at the nucleus by a straight line that is fitted to the measured shifts of 16 sites. In our tests that line put InSb itself at +0.47 mm/s, and not at zero. How well it ranks similar crystals hasn't been tested.", "Spin–orbit coupling is left out, which can move the gradients at and beside Sb. In our tests it moved some heavy elements' by next to nothing, and Bi's in Bi₂Se₃ by over half.", "The remaining notes are on the crystal's structure and ground state.", "Without spin–orbit coupling, a narrow gap in r²SCAN+rVV10 of a compound of Sb, Te, Hg or Tl can be too wide as well as too narrow."], "values": {"sites": {"Sb": {"isomer_shift_mm_per_s": -6.65, "quadrupole_coupling_mm_per_s": 4.69, "Vzz_1e21_V_per_m2": -10.7, "asymmetry": 0.09, "Vzz_axis": "at 37° to its shortest bond (to Se)"}}}, "structure": {"cell": {"a": 13.503, "b": 4.023, "c": 7.439, "beta": 100.31}, "sites": [["Cd", "2a", 0, 0, 0], ["Sb", "4i", 0.2663, 0, 0.7567], ["Se", "4i", 0.1203, 0, 0.3531], ["Se", "4i", 0.374, 0, 0.093]], "relaxed_in": "r²SCAN+rVV10", "starting_structure": "a calculated one from the Alexandria database"}, "ground_state": {"method": "r²SCAN+rVV10", "program": "dft", "energy_above_hull_meV_per_atom": 25, "magnetic_order": "none"}, "notes_on_the_results": {"notes": ["By Löwdin's projections, Sb's valence shell holds 1.91 s and 2.47 p electrons, of which the p orbital along the axis of Vzz holds 0.88 electrons, and the two across it 0.79 each on average. These counts move charge from anions to cations, so they compare only between sites with like neighbours, and to about 0.03 electron. In our tests an imbalance of under 0.2 electron followed the gradient poorly. In a few test crystals an s electron was worth about −19 mm/s of shift, and a p electron +1."]}, "run_times": {"this_property": ["r²SCAN+rVV10 single point with electric field gradients (7 atoms, 200 k-points): 39 s on 4 vCPUs (Intel Xeon).", "r²SCAN+rVV10 single point (7 atoms, 200 k-points): 58 s on 4 vCPUs (Intel Xeon).", "Together these used 6.5 vCPU-minutes."]}}